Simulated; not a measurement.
{"formula": "C4H14Cl4CuN2", "space_group": "P2_1/c", "property": "magnetic ground state among collinear orders", "method": {"name": "r²SCAN+rVV10", "program": "dft", "known_error": "On insulators without a U in our tests, it told rightly whether a magnet has a net moment or is an antiferromagnet in 124 of 135, missed measured ordered moments by 0.4 μB on average, and gave an order to 9 of 22 that really have none. Its competing phases and elements may have used any of our builds. Put on one zero, their energies agreed within 0.13 meV per atom in nine of ten, but about one magnetic run in fifty ended in another state."}, "notes": ["The moments are spins alone, and a site's is that within a sphere whose radius is about 0.4 of its atom's shortest bond.", "A label such as Cl1 counts that element's sites, in the structure's order.", "r²SCAN binds monovalent Cu in halides too weakly against divalent Cu and the metal, by 0.3 to 0.5 eV for each Cu atom in our tests against measurement. So it makes the real CuCl, CuBr and CuI unstable, and halides with less Cu too stable.", "Without a U, the gap in r²SCAN+rVV10 of a compound with moments on an open d shell can be several times too narrow."], "caution": "Some of these results are doubtful; see the notes after them.", "values": {"magnetic_order": "ferromagnetic", "kind_of_order_is_decided_in_this_method": false, "net_moment_μB_per_formula_unit": 1.0, "magnetisation_T": 0.047, "site_moments_μB": {"Cu": 0.58, "Cl1": 0.08, "Cl2": 0.08}, "list_of_orders": [{"order": "spins opposed in none of the Cu–Cu pairs at 5.30 Å, none at 7.49 Å and all at 9.11 Å", "energy_meV_per_magnetic_atom": -0.1}, {"order": "parallel spins", "energy_meV_per_magnetic_atom": 0}, {"order": "spins opposed in half of the Cu–Cu pairs at 5.30 Å, half at 7.49 Å and all at 9.11 Å", "energy_meV_per_magnetic_atom": 5.5}, {"order": "spins opposed in half of the Cu–Cu pairs at 5.30 Å, half at 7.49 Å and none at 9.11 Å", "energy_meV_per_magnetic_atom": 5.6}, {"order": "spins opposed in all of the Cu–Cu pairs at 5.30 Å, none at 7.49 Å and all at 9.11 Å", "energy_meV_per_magnetic_atom": 12.4}]}, "structure": {"cell": {"a": 9.113, "b": 7.496, "c": 7.492, "beta": 103.67}, "sites": [["N", "4e", 0.2227, 0.0401, 0.566], ["H", "4e", 0.1528, 0.0488, 0.6553], ["H", "4e", 0.1631, 0.5213, 0.9476], ["H", "4e", 0.2451, 0.1707, 0.5364], ["H", "4e", 0.3195, 0.6939, 0.1838], ["H", "4e", 0.4003, 0.6463, 0.892], ["H", "4e", 0.4171, 0.002, 0.7768], ["H", "4e", 0.4495, 0.1832, 0.4159], ["Cu", "2a", 0, 0, 0], ["C", "4e", 0.3608, 0.5651, 0.15], ["C", "4e", 0.4637, 0.5868, 0.0202], ["Cl", "4e", 0.0329, 0.7096, 0.7323], ["Cl", "4e", 0.255, 0.0388, 0.0562]], "relaxed_in": "r²SCAN+rVV10", "starting_structure": "a measured one from the Crystallography Open Database"}, "ground_state": {"method": "r²SCAN+rVV10", "program": "dft", "energy_above_hull_meV_per_atom": 46}, "notes_on_the_results": {"notes": ["By their coarse meshes of k-points, the list's energies can be several meV off.", "The magnetic order is undecided, since the lowest states are too close to rank with confidence. One of them has opposed spins and no net moment, and the values are for another. The pairs that Cl bridges at over 140° are Cu–Cl–Cu at 5.30 Å (167°).", "No state is clearly lower than this one, of those found from 11 collinear starts. The list's distances and energies, per Cu, are from rougher runs with fewer k-points, on the structure relaxed from parallel spins. With the full k-points, and relaxed only where that promised a gain, the best other state lies 0.1 meV per Cu lower. That is so slight that parallel spins are shown by convention. The list leaves out further states, from +6.4 up."]}}